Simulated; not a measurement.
{"formula": "SrIrF6", "space_group": "R-3", "property": "electric field gradients and quadrupole couplings", "method": {"name": "r²SCAN", "program": "dft", "known_error": "These runs use the DFT code's usual PAW data, as the ground state did."}, "notes": ["The gradients are for atoms at rest. Vzz is the tensor's principal value of largest size. A coupling is the size of eQVzz/h, for the isotope's tabulated quadrupole moment Q (Stone, IAEA, INDC(NDS)-0833, 2021).", "Spin–orbit coupling is left out, which can move the gradients at and beside Ir. In our tests it moved some heavy elements' by next to nothing, and Bi's in Bi₂Se₃ by over half.", "The gradients are those of the magnetic state, whose order, uneven filling of the orbitals or slight distortion can give a site a gradient or an asymmetry that the structure's symmetry forbids. Where it makes a site's atoms differ, the largest is given. An NQR line leaves out the hyperfine field of that order, which would split it.", "The gradient at Ir depends on how its open d shell is filled, which spin–orbit coupling, left out here, can change. In our tests on four salts of Fe with nearly degenerate d orbitals, the splittings were mostly 1.6 to 3 times too large.", "The remaining notes are on the crystal's structure and ground state.", "The magnetic orders were compared without spin–orbit coupling, which is strong on Ir, and can change which is lowest.", "r²SCAN can choose the wrong magnetic order, or give one to a crystal that really has none."], "caution": "The crystal's structure or ground state is in some doubt; see the notes after the results.", "structure": {"cell": {"a": 5.367, "c": 15.368}, "sites": [["Sr", "3a", 0, 0, 0], ["Ir", "3b", 0, 0, 0.5], ["F", "18f", -0.0328, 0.3531, 0.9084]], "relaxed_in": "r²SCAN", "starting_structure": "a calculated one from the Open Quantum Materials Database"}, "values": {"sites": {"Sr": {"Vzz_1e21_V_per_m2": -0.83, "asymmetry": 0.0, "isotope": "87Sr", "quadrupole_coupling_size_MHz": 6.1, "highest_NQR_line_MHz": 1.02}, "Ir": {"Vzz_1e21_V_per_m2": 46.2, "asymmetry": 0.0, "Vzz_axis": "along c", "isotope": "191Ir", "quadrupole_coupling_size_MHz": 911, "highest_NQR_line_MHz": 455}, "F": {"Vzz_1e21_V_per_m2": 16.6, "asymmetry": 0.2}}}, "ground_state": {"method": "r²SCAN", "program": "dft", "energy_above_hull_meV_per_atom": 34, "magnetic_order": "ferromagnetic", "kind_of_order_is_decided_in_this_method": false}, "notes_on_the_results": {"notes": ["By Löwdin's projections in the DFT code, Ir's d orbitals hold 6.70 electrons, and dxy + dx²−y² − (dxz + dyz)/2 − dz² is +0.64, with z along the axis of Vzz. These counts move charge from anions to cations, so they compare only between sites with like neighbours, and to about 0.03 electron. A positive imbalance makes Vzz more positive, but uneven p orbitals, which aren't counted, often outweigh it.", "The gradient at Ir is less sure than the known error says.", "The remaining notes are on the crystal's structure and ground state.", "The crystal lies 34 meV per atom above another structure of this formula, one built by analogy with a form of BaIrF₆, in space group P-1.", "The magnetic order is undecided, since the lowest states are too close to rank with confidence.", "The gap depends on the order: in r²SCAN and on the same k-points, another state, with opposed spins and no net moment, has a gap that is 0.09 eV wider.", "Without a U, the gap in r²SCAN of a compound with moments on an open d shell can be several times too narrow.", "We don't give the band gap with spin–orbit coupling, which is in doubt."]}, "run_times": {"this_property": ["r²SCAN single point with electric field gradients (8 atoms, 400 k-points, spin-polarised): 72 s on 4 vCPUs (Intel Xeon).", "r²SCAN single point (8 atoms, 400 k-points, spin-polarised): 29 s on 4 vCPUs (AMD EPYC).", "Together these used 6.7 vCPU-minutes."]}}